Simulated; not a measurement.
{"formula": "CaAl2Se4", "space_group": "P4/nbm", "property": "band gap", "method": {"name": "HSE06, without phonons or spin–orbit coupling, but for the values that name the coupling", "program": "dft", "known_error": "In our tests on 150 semiconductors to which it gave 1 to 4 eV, HSE06 missed the measured gap by 0.3 eV on average, and was up to about 1 eV too narrow in ionic ones."}, "notes": ["HSE06's band edges were sought on its k-mesh, at points where the ground state's bands lie at or near their edges, and where its own levels pointed to a narrower gap. So a place that symmetry doesn't fix is usually taken from those bands, and is only rough.", "Coordinates of k are in the reciprocal axes of the conventional cell."], "caution": "The crystal's structure or ground state is in some doubt; see the notes after the results.", "values": {"band_gap_eV": 3.46, "gap_type": "indirect", "valence_top_at": "near k = (0.26, 0.26, 0)", "conduction_bottom_at": "Z", "least_direct_gap_eV": 3.79, "least_direct_gap_at": "Z", "band_gap_with_spin_orbit_eV": 3.42}, "structure": {"origin_choice": 2, "cell": {"a": 7.495, "c": 6.185}, "sites": [["Ca", "2a", 0.25, 0.25, 0], ["Al", "2c", 0.75, 0.25, 0], ["Al", "2d", 0.75, 0.25, 0.5], ["Se", "8m", 0.0772, 0.9228, 0.247]], "relaxed_in": "r²SCAN+rVV10", "starting_structure": "a guess, made by putting other elements into a structure that a learned potential had relaxed, and scaling its cell"}, "ground_state": {"method": "r²SCAN+rVV10", "program": "dft", "energy_above_hull_meV_per_atom": 8, "band_gap_eV": 3.05, "magnetic_order": "none"}, "notes_on_the_results": {"notes": ["The gap with spin–orbit coupling is HSE06's, less the 0.04 eV that the coupling takes from the gap in r²SCAN on this structure.", "The remaining notes are on the crystal's structure and ground state.", "The crystal lies 8 meV per atom above another structure of this formula, one from OQMD in space group Fddd."]}, "run_times": {"this_property": ["HSE06 single point with band energies (14 atoms, 3×3×3 k-mesh, bands at 5 k-points): 13 s on 16 vCPUs (AMD EPYC).", "r²SCAN single point, 2 runs (14 atoms): 10 s (108 k-points) and 15 s (36 k-points) on 4 vCPUs.", "r²SCAN single point with band energies, 3 runs (14 atoms, 36 k-points): from 11 s (bands at 10 k-points) to 31 s (bands at 37 k-points) on 4 vCPUs (AMD EPYC), summing to 53 s.", "r²SCAN+SOC single point with band energies (14 atoms, 36 k-points, with a search for the band edges over many further k-points): 14 s on 16 vCPUs (AMD EPYC).", "Together these used 12 vCPU-minutes.", "Of these, the runs added for a study of the band edges with spin–orbit coupling (methods run: r²SCAN, r²SCAN+SOC) used 8.9 vCPU-minutes.", "A calculation may also rest on runs that weren't added for it."]}}